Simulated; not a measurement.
{"step": "CCHCHCHCC* → CCHCHCHC* + C*", "face": "Ir(111)", "about": "Part of a network of reactions for the thermal atomic layer deposition of Ir on itself. The slab was cut from the crystal at rev-vdW-DF2's lattice (a = 3.859 Å), and is 11.1 Å thick, with its lowest 67% of atoms held. In rev-vdW-DF2's tests of this slab with Cl, CO and an adatom, a finer k-mesh than the energies' moved an energy of adsorption by up to 0.02 eV (1.0%), a wider cell (where the site was the same) by 0.05 eV (2.3%), and more held layers by 0.06 eV (2.9%), where the percentages are of those energies' mean size.", "method": "Plane-wave PAW DFT in our DFT code. rev-vdW-DF2 made the structures and vibrations, from starts that learned potentials proposed, and r²SCAN+rVV10, optB88-vdW and RPBE are single points on those structures. optB88-vdW is close kin to rev-vdW-DF2, so their agreement shows little, and RPBE has no dispersion, so it binds large fragments too weakly. A star marks what is adsorbed. Each fragment is alone in its cell on a clean face, where a film that grows is crowded and rough. Energies are electronic, with no zero-point energy unless they say so. The slab is Ir96, with its lowest 64 atoms held, in a cell of 1.03 nm² by 30 Å, with a dipole correction. Its k-mesh is 2×2 shifted for structures and 3×3 shifted for energies, which are extrapolated from a Gaussian smearing of 0.2 eV. Each energy had a search for lower electronic states. rev-vdW-DF2's also tested for a magnet, and the other methods have spin only where it found one. Wavenumbers are with the slab held still, so by the reduced mass the stretch of a bond to one of its atoms is too low, by up to about half where that atom is much the lighter. Reactants and products are each at their lowest found, and apart, from runs that aren't among those timed here. Atoms count as bonded within 1.22 times the sum of their covalent radii plus 0.1 Å, and hollows of different stacking aren't told apart.", "search": "The learned potential PET-MAD began 18 scans and 40 guesses with the bonds half made, and refined the lowest, which it also tried at 24 other places. Another learned potential climbed from 32 copies of the lowest tops. DFT tried 2 of the lowest paths, and a lower one may exist. Moves between sites and conformers are taken to be faster than the step. One calculator jumped between all these structures, which is the likely cause of any warning on its trajectory's energy.", "known_errors": ["Against 15 barriers of small molecules on Ru, Rh, Ir and NiAl, derived from measurements (three are those of functionals that match molecular beams, one of them RPBE), the mean absolute error was 0.41 eV (46% of the mean size) in rev-vdW-DF2, 0.50 (55%) in r²SCAN+rVV10, 0.35 (39%) in optB88-vdW and 0.16 (18%) in RPBE. On average rev-vdW-DF2 put the 7 from the gas 0.56 eV (77%) too low, the 5 splittings on the surface 0.29 eV (31%) too low and the 3 recombinations 0.28 eV (22%) too high. In rev-vdW-DF2, 29 differences between them of over 0.2 eV (0.87 on average) were 58% off, and 86% had the right sign. So rev-vdW-DF2 missed our pass mark (0.2 eV and 25%, with differences under 50% off and 85% right in sign). RPBE met it. Trends between faces are barely tested. No measured case had a halogen, a precursor or a large ligand, or was on Mo or a silicide.", "A random 162 steps were searched again on PET-MAD alone, about three times as hard and from another seed. In rev-vdW-DF2 its top was over 0.1 eV lower (about 14% of a typical barrier) in 24, and that much higher in 11. Only 10 of the lower ones were converged saddles that lead to the products, and those were at most 0.5 eV lower.", "As a test of the program alone, VASP made r²SCAN+rVV10 single points on the same structures for 1099 steps of smaller fragments without spin. Its barriers differed from our DFT code's by a mean 0.004 eV (0.6% of their mean size), and by at most 0.03."], "outcome": "The top is a saddle that was converged on DFT's forces, with a negative curvature along its mode. DFT relaxations from its two sides gave the structures before and after it. Those could stop at 0.05 eV/Å, so either may be a shelf and no true minimum.", "top_above_the_reactants_eV": {"rev-vdW-DF2": 0.9, "r²SCAN+rVV10": 0.92, "optB88-vdW": 1.0, "RPBE": 1.04, "range": "0.14 eV, 15% of their mean size (0.10 eV without RPBE)"}, "reaction_energy_eV": {"rev-vdW-DF2": -0.56, "r²SCAN+rVV10": -0.75, "optB88-vdW": -0.4, "RPBE": -0.23, "range": "0.52 eV, 107% of their mean size (0.35 eV without RPBE)", "signs": "agree"}, "rates": {"about": "By transition-state theory, at kT/h over the highest in free energy of the top and the two sides, with no tunnelling, diffusion or count of equivalent paths. Where two fragments meet, a constant is per site, and is to be multiplied by both coverages. The adsorbate's atoms vibrate harmonically on a rigid slab, with imaginary modes and those under 50 cm⁻¹ raised to that, which understates the entropy of what is loosely bound.", "°C": [200, 300, 400], "forward": {"rev-vdW-DF2_zero_point_change_to_the_top_eV": -0.08, "rev-vdW-DF2_prefactor_over_the_top_at_300_°C_per_s": "6.7e+12", "log10_rate_constant_per_s": {"rev-vdW-DF2": [4.0, 5.6, 6.7], "r²SCAN+rVV10": [3.8, 5.5, 6.6], "optB88-vdW": [3.0, 4.8, 6.0], "RPBE": [2.5, 4.4, 5.7], "range": [1.5, 1.2, 1.0], "range_without_RPBE": [1.0, 0.8, 0.7]}}, "backward": {"rev-vdW-DF2_zero_point_change_to_the_top_eV": -0.03, "rev-vdW-DF2_prefactor_over_the_top_at_300_°C_per_s": "4.7e+12", "log10_rate_constant_per_s": {"rev-vdW-DF2": [-2.6, 0.1, 2.0], "r²SCAN+rVV10": [-4.9, -1.8, 0.4], "optB88-vdW": [-1.9, 0.6, 2.5], "RPBE": [-0.5, 1.8, 3.5], "range": [4.4, 3.6, 3.1], "range_without_RPBE": [3.0, 2.4, 2.1]}}}, "in_rev-vdW-DF2": {"apart": {"CCHCHCHCC*": "C to 3 Ir (×2); C to 1 Ir", "C*": "C to 3 Ir", "CCHCHCHC*": "C to 3 Ir (×2)"}, "along_the_path": {"before": {"eV_against_the_top_on_the_structures_mesh": -0.46, "parting_C1–C2_Å": 1.46, "bonded": "C to 3 Ir (×2); C to 2 Ir"}, "top": {"eV_against_the_top_on_the_structures_mesh": 0.0, "parting_C1–C2_Å": 1.92, "bonded": "C to 3 Ir (×2); C to 2 Ir"}, "after": {"eV_against_the_top_on_the_structures_mesh": -1.15, "parting_C1–C2_Å": 2.94, "bonded": "C to 3 Ir (×3)"}}, "at_the_top": {"bonds_to_the_slab_Å": {"C1–Ir(s)": [1.95, 2.0, 2.02], "C2–Ir(s)": [2.01, 2.06], "C9–Ir(s)": [2.01, 2.04, 2.09]}, "own_bonds_Å": {"C1–C2": 1.92, "C2–C3": 1.39, "C3–H4": 1.09, "C3–C5": 1.41, "C5–H6": 1.09, "C5–C7": 1.39, "C7–H8": 1.09, "C7–C9": 1.41}, "bader_charge_e": -0.84, "bader_charges_e": {"C1": -0.44, "C2": -0.25, "C3": 0.03, "H4": 0.06, "C5": 0.01, "H6": 0.04, "C7": 0.01, "H8": 0.06, "C9": -0.37}, "work_function_eV": {"clean": 5.75, "with_it": 4.92}, "d_band_centre_of_the_bonded_atoms_when_clean_eV": -2.13, "largest_move_of_a_slab_atom_Å": 0.15, "wavenumbers_cm-1": "380i 100 202 213 337 365 409 455 478 515 535 579 596 698 818 826 938 995 1154 1187 1232 1324 1429 1476 3052 3065 3081", "structure_Å": "C1 0.00 0.00 1.17; C2 -0.64 -1.75 1.61; C3 -0.80 -2.05 2.95; H4 -1.11 -1.26 3.64; C5 -0.60 -3.35 3.48; H6 -0.75 -3.46 4.55; C7 -0.26 -4.50 2.77; H8 -0.16 -5.44 3.32; C9 -0.08 -4.56 1.37; Ir(s) -1.57 -0.68 0.10; Ir(s) 1.41 -0.71 0.03; Ir(s) -0.09 1.70 0.12; Ir(s) -0.08 -2.98 0.12; Ir(s) 1.29 -5.40 0.10; Ir(s) -1.49 -5.40 0.08"}}, "run_times": ["a search for a fragment's poses with the learned potential PET-MAD (105 atoms): 413 s on 16 vCPUs (AMD EPYC).", "a search for a step's saddles with the learned potential PET-MAD (105 atoms): 1,439 s on 16 vCPUs (AMD EPYC).", "rev-vdW-DF2 search for a saddle and its ends in our DFT code, with the learned potential PET-MAD choosing the steps (105 atoms): 1,049 s on 16 vCPUs (AMD EPYC).", "rev-vdW-DF2 relaxation of a slab in our DFT code (96 atoms): 58 s on 16 vCPUs (AMD EPYC).", "rev-vdW-DF2 single point on a slab in our DFT code, with a search for lower electronic states, 3 runs (96 to 105 atoms): 37 to 456 s each on 16 vCPUs (AMD EPYC).", "r²SCAN+rVV10 single point on a slab in our DFT code, with a search for lower electronic states, 2 runs (96 to 105 atoms): 224 to 276 s each on 16 vCPUs (AMD EPYC).", "optB88-vdW single point on a slab in our DFT code, with a search for lower electronic states, 2 runs (96 to 105 atoms): 70 to 74 s each on 16 vCPUs (AMD EPYC).", "RPBE single point on a slab in our DFT code, with a search for lower electronic states, 2 runs (96 to 105 atoms): 52 to 61 s each on 16 vCPUs (AMD EPYC).", "searches for saddles and their ends with a learned potential, and not DFT (105 atoms): 13 s on one shared H100.", "rev-vdW-DF2 force constants of an adsorbate by finite differences in our DFT code, 2 runs (105 atoms): 572 to 732 s each on 16 vCPUs (AMD EPYC)."]}